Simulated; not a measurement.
{"formula": "La2Mg3In4", "space_group": "Cmce", "property": "plasma frequency and Fermi velocity", "method": {"name": "r²SCAN", "program": "The DFT code and BoltzTraP2 26.3.1", "known_error": "In our tests on 28 metals, its plasma frequencies missed the measured ones by 13% in the median and were mostly too high, most of all in the magnets Fe and FeSn, at 1.7 and 2.6 times the measured."}, "notes": ["BoltzTraP2 interpolated the bands from 3852 irreducible k-points. The sums over the Fermi surface are at 300 K, without spin–orbit coupling. The plasma frequency is Drude's, unscreened. All electrons are taken to have one mean free path λ, which isn't calculated. Correlations that make electrons heavier are left out."], "values": {"plasma_frequency_eV": 2.83, "rms_fermi_velocity_1e5_m_per_s": 4.03, "resistivity_times_mean_free_path_1e-16_ohm_m2": 26.7, "lowest_plasma_frequency_eV": 2.47, "highest_plasma_frequency_eV": 3.08, "resistivity_times_mean_free_path_along_best_axis_1e-16_ohm_m2": 22.5, "resistivity_times_mean_free_path_along_worst_axis_1e-16_ohm_m2": 34.0}, "structure": {"cell": {"a": 6.528, "b": 17.214, "c": 8.488}, "sites": [["La", "8f", 0, 0.1028, 0.4015], ["Mg", "4a", 0, 0, 0], ["Mg", "8e", 0.25, 0.2662, 0.25], ["In", "8e", 0.25, 0.4371, 0.25], ["In", "8f", 0, 0.1727, 0.0171]], "relaxed_in": "r²SCAN", "starting_structure": "a calculated one from the Alexandria database"}, "ground_state": {"method": "r²SCAN", "program": "dft", "energy_above_hull_meV_per_atom": 56, "magnetic_order": "none"}, "notes_on_the_results": {"notes": ["The plasma frequency is 3.08 eV along c, 2.92 along a and 2.47 along b, with a root mean square of 2.83. On their own k-mesh, these sums have 0.50 states per eV and atom at the Fermi level.", "The resistivity times λ is 22.5 × 10⁻¹⁶ Ω m² along c, 26.1 along a and 34.0 along b, with a harmonic mean of 26.7."]}, "run_times": {"this_property": ["r²SCAN single point with band energies, 13 runs (18 atoms, 96 k-points): from 15 s (bands at 37 k-points) to 5.6 min (bands at 1,384 k-points) on 16 vCPUs, summing to 18 min.", "BoltzTraP2, band interpolation and Boltzmann transport, 5 runs (18 atoms): from 4 s (10 bands, 37 irreducible k-points) to 15 s (9 bands, 1,384 irreducible k-points) on 4 vCPUs (AMD EPYC), summing to 35 s.", "BoltzTraP2, band interpolation and Boltzmann transport (18 atoms, 10 bands, 3,852 irreducible k-points): 66 s on 32 vCPUs (AMD EPYC).", "Together these used 5.3 vCPU-hours."]}}